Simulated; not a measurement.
{"formula": "Ba2BiGaO6", "space_group": "Fm-3m", "property": "plasma frequency and Fermi velocity", "method": {"name": "r²SCAN", "program": "The DFT code and BoltzTraP2 26.3.1", "known_error": "In our tests on 28 metals, its plasma frequencies missed the measured ones by 13% in the median and were mostly too high, most of all in the magnets Fe and FeSn, at 1.7 and 2.6 times the measured."}, "notes": ["BoltzTraP2 interpolated the bands from 5984 irreducible k-points. The sums over the Fermi surface are at 300 K, without spin–orbit coupling. The plasma frequency is Drude's, unscreened. All electrons are taken to have one mean free path λ, which isn't calculated. Correlations that make electrons heavier are left out."], "caution": "Some of these results are doubtful; see the notes after them.", "values": {"plasma_frequency_eV": 0.7, "rms_fermi_velocity_1e5_m_per_s": 2.56, "resistivity_times_mean_free_path_1e-16_ohm_m2": 421}, "structure": {"cell": {"a": 8.225}, "sites": [["Ba", "8c", 0.25, 0.25, 0.25], ["Bi", "4a", 0, 0, 0], ["Ga", "4b", 0.5, 0.5, 0.5], ["O", "24e", 0.2562, 0, 0]], "relaxed_in": "r²SCAN", "starting_structure": "a calculated one from the Alexandria database"}, "ground_state": {"method": "r²SCAN", "program": "dft", "energy_above_hull_meV_per_atom": 5, "magnetic_order": "none"}, "notes_on_the_results": {"notes": ["On their own k-mesh, these sums have 0.040 states per eV and atom at the Fermi level.", "In this method it has few carriers, whose number rests on a slight overlap of the bands, so these figures are only rough.", "The remaining notes are on the crystal's structure and ground state.", "The ground state's bands, in r²SCAN, touch or overlap only slightly, and that functional can close a real gap."]}, "run_times": {"this_property": ["r²SCAN single point with band energies, 3 runs (10 atoms, 7×7×7 k-mesh): from 11 s (bands at 29 k-points) to 15 s (bands at 145 k-points) on 4 vCPUs (AMD EPYC), summing to 41 s.", "r²SCAN single point with band energies, 13 runs (10 atoms, 7×7×7 k-mesh): from 9 s (bands at 320 k-points) to 32 s (bands at 1,994 k-points) on 16 vCPUs (AMD EPYC), summing to 3.5 min.", "BoltzTraP2, band interpolation and Boltzmann transport, 6 runs (10 atoms, 5 bands): from 4 s (29 irreducible k-points) to 69 s (2,168 irreducible k-points) on 4 vCPUs (AMD EPYC), summing to 1.7 min.", "BoltzTraP2, band interpolation and Boltzmann transport (10 atoms, 5 bands, 5,984 irreducible k-points): 6.6 min on 32 vCPUs (Intel Xeon).", "Together these used 4.6 vCPU-hours."]}}